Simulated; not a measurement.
{"material": "amorphous Si₆₄H₃₆ at 2.053 g/cm³", "family": "covalent amorphous films", "design": {"base": "Si", "second": "H", "second_percent": 36, "third": null, "third_percent": 0, "fourth": null, "fourth_percent": 0, "packing": 96}, "nominal_atomic_percent": {"H": 36.0, "Si": 64.0}, "method": "One cell of this glass, which learned potentials quenched from the melt and DFT then relaxed. One cell's values scatter about the glass's. Springs hindered gas molecules from forming while it was hot, and where there is Si they also hinder any O from bonding to C or H. The density is an input. So fast a quench leaves far more dangling bonds than a real film has, and the composition may really crystallise or unmix. VASP then calculated the cells in r²SCAN+rVV10 at one k-point, without spin. A cell counts as relaxed if no force is over 0.15 eV/Å. A learned potential proposes how the ions follow a strain or a field, and directions in which it slides are pinned. That can leave one cell's modulus a fifth too high. The moduli are Voigt's averages, an upper bound. Neighbours are counted within 0.4 Å of the sum of their covalent radii but not across four-membered rings, and their means are over the atoms other than hydrogen. The mean bond length averages each kind of bond's median, and leaves out bonds to hydrogen. The formation energy is from the elements' crystals and molecules, whose runs had their own cutoff and k-meshes, with no correction. The electrons' responses are plain r²SCAN's. The spectrum is of independent electrons on a finer mesh, with the empty bands raised by HSE06's shift. The index is at 633 nm, from ε∞ in a finite field, with that spectrum's dispersion. A defect's absorption can pull a cell's index below √ε∞.", "check_against_measurements": {"summary": "Against measurements on deposited films, at their measured densities, this method's mean error, and its root-mean-square error in a change, were: Young's modulus 15% high and 31% (9 cases, and 4 with no value); index 31% high and 76% (10 cases, and 7 with no value); dielectric constant κ 4% low and 23% (13 cases, and 1 with no value). Over amorphous materials of all sorts, they were 1% high and 2% for 50 bond lengths, and 1% high and 13% for 53 coordination numbers. The index did no better than predicting no change. No formation energy or thermal conductivity was compared.", "properties": {"Young's modulus": {"bar": "missed, with an error in a change of 31%, against a bar of 22% and 143% for predicting no change", "least_change_taken_as_resolved": "37%"}, "dielectric constant κ": {"bar": "missed, with an error in a change of 23%, against a bar of 15% and 40% for predicting no change", "least_change_taken_as_resolved": "27%"}, "mean bond length": {"bar": "missed, with an error in a change of 2.7% among films, against a bar of 2% and 22% for predicting no change", "least_change_taken_as_resolved": "4%"}, "mean coordination number": {"bar": "missed, with an error in a change of 13% (15% among films), against a bar of 10% and 69% for predicting no change", "least_change_taken_as_resolved": "17%"}}, "failed": {"refractive index": "an error in a change of 76%, against a bar of 3.5% and 18% for predicting no change"}}, "atoms_in_the_cell": {"H": 48, "Si": 86}, "density_g_per_cm3": 2.053, "youngs_modulus_gpa": 75.848, "mean_coordination": 4.0, "mean_bond_length_angstrom": 2.337, "formation_energy_ev_per_atom": 0.201, "pressure_gpa": 2.954, "static_dielectric_constant": 10.753, "refractive_index": 3.518, "bulk_modulus_gpa": 50.612, "shear_modulus_gpa": 30.333, "electronic_dielectric_constant": 9.509, "hse06_gap_between_levels_at_gamma_ev": 1.511, "failures": [], "structure_from_the_learned_potential": {"cubic_cell_side_angstrom": 12.584, "positions_angstrom": {"H": [[12.262, 10.824, 2.738], [10.398, 4.3, 11.317], [0.905, 1.476, 1.458], [4.212, 5.872, 1.473], [10.206, 7.576, 1.787], [11.387, 9.357, 1.065], [6.908, 4.257, 3.537], [11.662, 0.67, 0.475], [10.376, 11.513, 2.114], [0.781, 4.836, 2.6], [11.116, 11.911, 4.207], [5.741, 11.31, 5.834], [0.204, 1.755, 6.204], [7.119, 3.024, 12.312], [7.179, 9.747, 4.152], [2.14, 2.371, 3.653], [12.509, 10.227, 5.242], [11.861, 9.531, 11.389], [10.379, 11.303, 11.071], [7.633, 1.19, 4.136], [2.747, 8.837, 0.832], [5.184, 0.45, 6.938], [12.059, 5.823, 11.262], [7.153, 11.258, 7.313], [7.799, 10.962, 9.608], [5.891, 1.664, 5.382], [0.455, 11.145, 10.692], [10.302, 9.679, 4.612], [0.55, 12.553, 4.619], [3.003, 4.544, 3.043], [0.464, 7.5, 0.007], [1.104, 6.87, 2.454], [11.953, 5.246, 9.27], [8.413, 11.566, 5.116], [8.24, 9.52, 6.089], [11.432, 2.422, 4.338], [0.224, 0.855, 10.813], [6.24, 4.848, 0.329], [1.813, 12.444, 2.672], [9.551, 9.148, 10.865], [11.198, 7.436, 10.555], [6.487, 2.064, 7.25], [11.677, 12.101, 9.732], [8.153, 0.686, 6.527], [9.842, 0.9, 4.81], [9.596, 5.325, 0.885], [9.725, 7.194, 12.472], [1.756, 4.736, 4.472]], "Si": [[9.189, 8.429, 2.452], [0.399, 2.32, 10.988], [1.785, 12.45, 5.432], [11.504, 7.42, 6.985], [2.314, 6.38, 8.333], [0.449, 7.797, 3.407], [2.521, 6.023, 10.681], [2.752, 0.847, 8.914], [5.361, 8.274, 5.859], [1.798, 4.341, 7.461], [11.701, 6.494, 4.863], [4.182, 7.216, 4.174], [4.39, 6.742, 7.347], [9.844, 5.369, 4.044], [7.102, 9.123, 11.835], [6.341, 0.2, 0.918], [0.638, 4.78, 5.456], [5.896, 12.215, 3.123], [1.223, 12.201, 7.693], [0.076, 4.564, 1.331], [4.831, 10.564, 8.741], [11.131, 10.782, 5.151], [6.879, 9.787, 9.619], [10.411, 11.269, 7.268], [5.536, 3.176, 7.488], [2.18, 8.26, 4.899], [3.566, 3.456, 6.249], [3.003, 0.119, 11.109], [10.198, 2.075, 8.927], [7.66, 8.157, 6.182], [7.07, 5.084, 8.921], [3.551, 3.926, 10.7], [10.358, 1.28, 0.097], [6.889, 4.841, 6.502], [1.91, 2.934, 9.33], [4.063, 4.499, 2.01], [4.754, 10.373, 6.43], [3.932, 0.849, 0.505], [5.659, 3.457, 9.807], [9.363, 2.381, 1.896], [8.96, 6.263, 9.568], [8.437, 7.149, 4.233], [0.618, 6.086, 12.158], [9.28, 12.239, 11.417], [3.366, 3.098, 0.312], [2.972, 1.784, 4.741], [1.817, 9.995, 0.763], [8.941, 1.877, 4.175], [2.827, 11.79, 1.801], [1.152, 9.869, 8.179], [10.359, 3.593, 7.17], [7.19, 2.387, 1.075], [8.786, 3.847, 5.494], [4.897, 0.275, 8.382], [8.407, 0.703, 9.517], [5.18, 1.598, 4.085], [10.866, 5.603, 8.319], [10.78, 2.894, 11.012], [8.298, 12.162, 7.513], [8.456, 7.114, 11.716], [1.785, 10.795, 11.23], [5.941, 3.407, 2.78], [2.96, 9.547, 9.696], [5.222, 8.035, 0.098], [7.076, 7.396, 2.398], [4.797, 5.326, 5.509], [2.952, 10.477, 5.016], [5.004, 8.486, 2.379], [10.94, 8.883, 10.445], [4.045, 7.72, 10.734], [11.372, 9.412, 8.257], [10.326, 4.516, 1.891], [11.655, 0.243, 8.434], [11.995, 2.875, 5.642], [4.289, 10.61, 3.12], [12.51, 9.575, 1.995], [6.198, 1.216, 10.057], [7.736, 11.098, 3.889], [6.715, 6.252, 0.388], [7.862, 11.095, 0.23], [5.278, 12.109, 11.385], [1.112, 2.649, 0.57], [5.714, 6.939, 9.19], [7.747, 7.944, 8.491], [9.137, 10.704, 2.113], [1.208, 7.89, 6.993]]}}, "structure_relaxed_by_dft": {"cubic_cell_side_angstrom": 12.584, "positions_angstrom": {"H": [[12.311, 10.833, 2.786], [10.344, 4.286, 11.358], [0.889, 1.488, 1.454], [4.207, 5.889, 1.48], [10.253, 7.551, 1.806], [11.409, 9.388, 1.054], [6.892, 4.233, 3.537], [11.699, 0.662, 0.451], [10.402, 11.532, 2.167], [0.735, 4.811, 2.647], [11.136, 11.883, 4.187], [5.723, 11.341, 5.784], [0.217, 1.794, 6.197], [7.172, 2.988, 12.299], [7.171, 9.737, 4.138], [2.147, 2.367, 3.638], [12.556, 10.258, 5.327], [11.882, 9.481, 11.409], [10.439, 11.307, 11.007], [7.65, 1.154, 4.107], [2.754, 8.828, 0.845], [5.198, 0.411, 6.933], [12.033, 5.787, 11.258], [7.136, 11.237, 7.3], [7.816, 10.979, 9.589], [5.929, 1.685, 5.369], [0.402, 11.119, 10.714], [10.383, 9.613, 4.629], [0.529, 0.016, 4.613], [2.986, 4.55, 3.057], [0.419, 7.522, 0.009], [1.061, 6.841, 2.44], [12.003, 5.235, 9.241], [8.421, 11.564, 5.114], [8.266, 9.535, 6.098], [11.427, 2.453, 4.316], [0.222, 0.884, 10.809], [6.246, 4.842, 0.374], [1.787, 12.48, 2.679], [9.57, 9.11, 10.887], [11.25, 7.415, 10.438], [6.465, 2.031, 7.267], [11.66, 12.114, 9.706], [8.142, 0.703, 6.509], [9.881, 0.874, 4.813], [9.538, 5.319, 0.875], [9.765, 7.186, 12.472], [1.791, 4.841, 4.526]], "Si": [[9.248, 8.415, 2.487], [0.394, 2.356, 10.968], [1.768, 12.457, 5.423], [11.476, 7.45, 6.996], [2.296, 6.425, 8.354], [0.431, 7.788, 3.395], [2.493, 6.038, 10.712], [2.769, 0.838, 8.93], [5.358, 8.297, 5.883], [1.813, 4.372, 7.459], [11.66, 6.52, 4.87], [4.194, 7.245, 4.17], [4.378, 6.77, 7.359], [9.821, 5.357, 4.054], [7.137, 9.126, 11.826], [6.366, 0.12, 0.865], [0.637, 4.825, 5.48], [5.915, 12.211, 3.103], [1.221, 12.214, 7.695], [0.037, 4.575, 1.359], [4.831, 10.543, 8.744], [11.163, 10.769, 5.152], [6.914, 9.79, 9.604], [10.376, 11.301, 7.237], [5.527, 3.165, 7.475], [2.175, 8.254, 4.871], [3.566, 3.461, 6.231], [2.94, 0.13, 11.136], [10.172, 2.092, 8.913], [7.668, 8.172, 6.202], [7.09, 5.012, 8.989], [3.543, 3.942, 10.705], [10.383, 1.263, 0.091], [6.895, 4.844, 6.541], [1.922, 2.942, 9.305], [4.049, 4.513, 2.019], [4.754, 10.4, 6.414], [3.878, 0.872, 0.493], [5.639, 3.412, 9.809], [9.376, 2.359, 1.895], [8.957, 6.255, 9.578], [8.428, 7.16, 4.25], [0.572, 6.097, 12.176], [9.325, 12.213, 11.393], [3.333, 3.122, 0.319], [2.978, 1.772, 4.729], [1.839, 10.003, 0.781], [8.962, 1.84, 4.169], [2.814, 11.827, 1.821], [1.146, 9.867, 8.156], [10.355, 3.62, 7.159], [7.187, 2.334, 1.062], [8.754, 3.817, 5.486], [4.91, 0.254, 8.38], [8.384, 0.694, 9.519], [5.195, 1.588, 4.08], [10.879, 5.613, 8.328], [10.766, 2.902, 11.011], [8.261, 12.174, 7.5], [8.479, 7.121, 11.73], [1.752, 10.786, 11.234], [5.934, 3.388, 2.75], [2.937, 9.55, 9.693], [5.238, 8.046, 0.081], [7.111, 7.438, 2.364], [4.796, 5.348, 5.535], [2.933, 10.478, 5.016], [5.022, 8.508, 2.366], [10.958, 8.869, 10.433], [4.05, 7.718, 10.723], [11.343, 9.464, 8.254], [10.281, 4.526, 1.89], [11.641, 0.261, 8.411], [12.002, 2.91, 5.619], [4.286, 10.624, 3.119], [12.524, 9.592, 2.01], [6.165, 1.176, 10.09], [7.744, 11.087, 3.888], [6.725, 6.249, 0.379], [7.943, 11.076, 0.242], [5.204, 12.043, 11.413], [1.081, 2.667, 0.568], [5.719, 6.868, 9.198], [7.718, 7.922, 8.5], [9.187, 10.686, 2.134], [1.192, 7.893, 6.965]]}}, "run_times": ["melt and quenches on learned NEPs in LAMMPS, and an anneal on PET-MAD-S 1.6, 6 runs (133 to 134 atoms): 6,898 to 7,056 s each on 4 vCPUs (AMD EPYC).", "r²SCAN+rVV10 relaxation in VASP, 6 runs (133 to 134 atoms): 238 to 687 s each on 16 vCPUs (AMD EPYC, Intel Xeon).", "r²SCAN response to a field in VASP, 4 runs (133 to 134 atoms): 935 to 1,169 s each on 16 vCPUs (AMD EPYC).", "r²SCAN+rVV10 force constants in VASP, 4 runs (133 to 134 atoms): 531 to 1,147 s each on 16 vCPUs (AMD EPYC).", "r²SCAN+rVV10 elastic constants in VASP, 6 runs (133 to 134 atoms): 482 to 741 s each on 16 vCPUs (AMD EPYC, Intel Xeon).", "HSE06 levels in VASP, 4 runs (133 to 134 atoms): 66 to 117 s each on 16 vCPUs (AMD EPYC).", "r²SCAN optical spectrum in VASP, 4 runs (133 to 134 atoms): 307 to 432 s each on 16 vCPUs (AMD EPYC, Intel Xeon)."]}